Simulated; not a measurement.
{"formula": "PtSi", "space_group": "Pnma", "property": "relaxed structure and ground state", "method": {"name": "PBE0", "program": "dft", "in_general": "The crystal is relaxed with density functional theory in a plane-wave PAW code, using PBE0, a hybrid functional with a quarter of exact exchange, with spin. DFT starts from a learned potential's guess (PET-MAD or PET-OMat) where that lies near the starting structure, and from the starting structure too where the guess goes far. A few collinear magnetic orders are tried wherever a moment survives, and the relaxation keeps the starting symmetry unless such an order lowers it. All this is at 0 K, for perfectly ordered crystals, without zero-point energy, spin–orbit coupling, a Hubbard U or long-range dispersion forces. Here r²SCAN relaxes each crystal first and searches its magnetic orders. PBE0 then relaxes it again on a coarser k-mesh, and its energy is corrected to the usual mesh by the change that r²SCAN shows between the two. In HSE06, where we tested it, that leaves an error of about 2 meV per atom in an insulator, and up to 20 in a metal. Where both functionals give a crystal no moments and a gap of over 0.15 eV, and r²SCAN shows that the coarser mesh displaces its structure, that is corrected in the same way."}, "notes": ["PBE0 began from r²SCAN's result, and ran on a coarser k-mesh. Its energy is corrected to the usual mesh by the change that r²SCAN shows between the two, which in a metal leaves it uncertain by 5 to 20 meV per atom."], "structure": {"cell": {"a": 5.62, "b": 3.569, "c": 5.954}, "sites": [["Pt", "4c", 0.0063, 0.25, 0.1927], ["Si", "4c", 0.3226, 0.25, 0.9188]], "relaxed_in": "PBE0", "starting_structure": "a measured one from the Crystallography Open Database", "before_relaxation": {"space_group": "Pnma", "cell": {"a": 5.577, "b": 3.587, "c": 5.916}, "sites": [["Pt", "4c", 0.0044, 0.25, 0.1922], ["Si", "4c", 0.323, 0.25, 0.917]]}}, "values": {"volume_Å3_per_atom": 14.93, "density_g_per_cm3": 12.41, "formation_energy_eV_per_atom": -0.793, "band_gap_eV": 0.0, "magnetic_order": "none"}, "measured": ["Measured at an unlisted temperature: a = 5.577 Å, b = 3.587 Å and c = 5.916 Å (Graeber et al., Acta Crystallographica B 29, 1991, 1973; COD 2106969). The relaxed volume is 0.9% larger. In the measured cell, the relaxed fractional coordinates put every atom within 0.02 Å of its measured place."], "notes_on_the_results": {"notes": ["Relaxed PtSi: space group Pnma, 8 atoms in the primitive cell, 14.93 Å³ per atom, 12.41 g/cm³", "Neighbours: Pt has 6 Si at 2.41 to 2.65 Å and 4 Pt (2 at 2.89 and 2 at 2.91 Å). Si has 6 Pt at 2.41 to 2.65 Å and 2 Si at 2.85 Å.", "Formation energy: −0.793 eV per atom, from fcc Pt (space group Fm-3m, ferromagnetic in the lowest state that our search found in PBE0, unlike the real metal) and Si (space group Fd-3m).", "Magnetism: no moments. No lower state with moments came from a search in r²SCAN, or from a start with high spins in PBE0.", "r²SCAN had relaxed the crystal to 15.08 Å³ per atom.", "Band gap (PBE0): none, so it is a metal."]}, "run_times": {"this_calculation": ["r²SCAN single point, 7 runs (8 atoms): from 6 s (108 k-points) to 15 s (756 k-points) on 4 vCPUs (Intel Xeon), summing to 74 s.", "r²SCAN relaxation, 2 runs (8 atoms): 12 s (756 k-points, 5 steps) and 13 s (320 k-points, 6 steps) on 16 vCPUs (Intel Xeon).", "PBE0 single point, 3 runs (8 atoms, 108 k-points): from 29 s to 79 s (spin-polarised) on 16 vCPUs (Intel Xeon), summing to 3.0 min.", "PBE0 relaxation (8 atoms, 108 k-points, 4 steps): 1.8 min on 16 vCPUs (Intel Xeon).", "Together these used 89 vCPU-minutes."]}}